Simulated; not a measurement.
{"formula": "La3Au4Si2", "space_group": "C2/m", "property": "plasma frequency and Fermi velocity", "method": {"name": "r²SCAN", "program": "The DFT code and BoltzTraP2 26.3.1", "known_error": "In our tests on 28 metals, its plasma frequencies missed the measured ones by 13% in the median and were mostly too high, most of all in the magnets Fe and FeSn, at 1.7 and 2.6 times the measured."}, "notes": ["BoltzTraP2 interpolated the bands from 757 irreducible k-points. The sums over the Fermi surface are at 300 K, without spin–orbit coupling. The plasma frequency is Drude's, unscreened. All electrons are taken to have one mean free path λ, which isn't calculated. Correlations that make electrons heavier are left out."], "values": {"plasma_frequency_eV": 2.84, "rms_fermi_velocity_1e5_m_per_s": 4.86, "resistivity_times_mean_free_path_1e-16_ohm_m2": 33.2, "lowest_plasma_frequency_eV": 2.0, "highest_plasma_frequency_eV": 3.41, "resistivity_times_mean_free_path_along_best_axis_1e-16_ohm_m2": 25.1, "resistivity_times_mean_free_path_along_worst_axis_1e-16_ohm_m2": 50.2}, "structure": {"cell": {"a": 11.298, "b": 4.454, "c": 8.895, "beta": 107.53}, "sites": [["La", "2a", 0, 0, 0], ["La", "4i", 0.3357, 0, 0.3369], ["Au", "4i", 0.0589, 0, 0.3807], ["Au", "4i", 0.286, 0, 0.9302], ["Si", "4i", 0.3937, 0, 0.7195]], "relaxed_in": "r²SCAN", "starting_structure": "a calculated one from the Alexandria database"}, "ground_state": {"method": "r²SCAN", "program": "dft", "energy_above_hull_meV_per_atom": 6, "magnetic_order": "none"}, "notes_on_the_results": {"notes": ["The plasma frequency is 3.41 eV at 10° from [10−1], 2.92 along b and 2.00 at 4° from [101], with a root mean square of 2.84. On their own k-mesh, these sums have 0.31 states per eV and atom at the Fermi level.", "The resistivity times λ is 25.1 × 10⁻¹⁶ Ω m² at 4° from [10−1], 32.8 along b and 50.2 at 10° from [101], with a harmonic mean of 33.2."]}, "run_times": {"this_property": ["r²SCAN single point with band energies, 5 runs (9 atoms, 240 k-points): from 14 s (bands at 320 k-points) to 38 s (bands at 264 k-points) on 16 vCPUs, summing to 2.0 min.", "BoltzTraP2, band interpolation and Boltzmann transport, 3 runs (9 atoms, 5 bands): from 3 s (109 irreducible k-points) to 5 s (757 irreducible k-points) on 4 vCPUs (AMD EPYC), summing to 11 s.", "Together these used 33 vCPU-minutes."]}}